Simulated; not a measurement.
{"formula": "KSr2NpBr8", "space_group": "P2/m", "property": "relaxed structure and formation energy", "method": {"name": "r²SCAN+rVV10", "program": "dft", "known_error": "On compounds of Pa to Cm in our tests, with or without rVV10, it missed over 50 measured formation enthalpies by 0.07 to 0.08 eV per atom and 147 volumes by 2.2% on average."}, "notes": ["A learned potential took the relaxation's first steps, and DFT finished it. No distortion of lower symmetry was looked for, except any that an order of spins or orbitals brings, so the crystal may be unstable against one.", "The values with spin–orbit coupling rest on a further run, with no atom moved and the spins started along c. All the others leave it out. With Pa to Cm we haven't tested the coupling's effect on the formation energy against measurement, and it can differ much between functionals and between programs.", "The hull is built from a list of measured and predicted phases of these elements, in the same method. Most of those were relaxed by a learned potential and then loosely by DFT, which in a few left the potential's cell as it was.", "In our tests the cohesive energies of Th to Cm missed by up to 1 eV per atom.", "A label such as Br1 counts that element's sites, in the structure's order.", "Our list of phases has no other structure of this formula, so none was compared.", "A partly filled 5f shell has several states in r²SCAN, and a calculation can end in one that is up to 0.1 eV per atom above the lowest, with another gap and another ranking of the magnetic orders.", "The moments on neptunium are the spins alone, without the orbital moment, which opposes the spin and is usually as large or larger. The real moments on neptunium, and their order, may be quite different, or they may vanish.", "Neptunium has no stable isotope, so this crystal is radioactive.", "With spin–orbit coupling a gap in r²SCAN+rVV10 is usually too narrow, so it needn't be nearer the real one than the gap without.", "r²SCAN+rVV10 can choose the wrong magnetic order, or give one to a crystal that really has none."], "caution": "Some of these results are doubtful; see the notes after them.", "structure": {"cell": {"a": 6.89, "b": 9.252, "c": 7.001, "beta": 90.14}, "sites": [["K", "1a", 0, 0, 0], ["Sr", "2l", 0.5, 0.2458, 0.5], ["Np", "1b", 0, 0.5, 0], ["Br", "2m", 0.2535, 0, 0.3702], ["Br", "2n", 0.2458, 0.5, 0.3452], ["Br", "4o", 0.252, 0.2768, 0.8572]], "relaxed_in": "r²SCAN+rVV10", "before_relaxation": {"source": "a calculated one from the Alexandria database", "space_group": "P2/m", "cell": {"a": 7.034, "b": 9.43, "c": 7.182, "beta": 90.11}, "sites": [["K", "1a", 0, 0, 0], ["Sr", "2l", 0.5, 0.2466, 0.5], ["Np", "1b", 0, 0.5, 0], ["Br", "2m", 0.2686, 0, 0.3596], ["Br", "2n", 0.2592, 0.5, 0.3265], ["Br", "4o", 0.2373, 0.2812, 0.8426]]}}, "values": {"formation_energy_eV_per_atom": -2.126, "energy_above_hull_meV_per_atom": 81, "cohesive_energy_eV_per_atom": 3.92, "band_gap_eV": 1.9, "gap_is_direct": false, "least_direct_gap_eV": 1.91, "density_g_per_cm3": 4.06, "volume_Å3_per_atom": 37.19, "magnetic_order": "ferromagnetic", "kind_of_order_is_decided_in_this_method": false, "net_moment_μB_per_formula_unit": 4.0, "formation_energy_with_spin_orbit_eV_per_atom": -2.102, "band_gap_with_spin_orbit_eV": 1.75, "dimensions_of_bonding": 3, "is_polar": false, "nearest_neighbours_Å": {"Np–Br": 2.88, "Sr–Br": 2.98, "K–Br": 3.12}, "neighbours": {"K": "6 Br (2 at 3.12 and 4 at 3.25 Å) [KBr₆ octahedron, angles 76 to 104°]", "Sr": "6 Br (2 at 2.98, 2 at 3.05 and 2 at 3.12 Å) [SrBr₆ octahedron, angles 80 to 99°]", "Np": "6 Br (4 at 2.88 and 2 at 2.95 Å) [NpBr₆ octahedron, angles 86 to 94°]", "Br1": "2 Sr at 2.98 Å and 1 K at 3.12 Å", "Br2": "1 Np at 2.95 Å and 2 Sr at 3.12 Å", "Br3": "1 Np at 2.88 Å, 1 Sr at 3.05 Å and 1 K at 3.25 Å"}, "lowest_mixture_of_other_formulas": [{"formula": "KSr2Br5", "space_group": "P2_1/c", "share_of_atoms": 0.667, "formation_energy_eV_per_atom": -2.334, "structure_is_from": "the Materials Project"}, {"formula": "NpBr3", "space_group": "P6_3/m", "share_of_atoms": 0.333, "formation_energy_eV_per_atom": -1.952, "structure_is_from": "the Materials Project"}], "energy_above_that_mixture_meV_per_atom": 81}, "notes_on_the_results": {"notes": ["Through its 6 Br, Sr shares edges with 2 Sr, and corners with 4 Np. Through its 6 Br, Np shares corners with 8 Sr. That count leaves out K.", "The formation energy is relative to bcc K, fcc Sr (ferromagnetic in r²SCAN+rVV10, unlike the real metal; the moments lower that metal by about 8 meV per Sr atom), α-Np and solid Br₂.", "The magnetic order is undecided, since the lowest states are too close to rank with confidence.", "The band gap is indirect, from Γ to the zone-boundary point k = (0, 0.5, 0.5). Both edges of the gap belong to the majority spin. The least direct gap within one spin lies at Γ. r²SCAN puts the filled 5f levels of neptunium too high and the empty ones too low, so the real gap may be much wider than r²SCAN's, as it was by 1.5 to 2 eV in our tests of three dioxides. Here k is in the reciprocal axes of the conventional cell."]}, "run_times": {"relaxation_and_ground_state": ["The learned potential PET-OMat, first guess at the structure, which DFT may not use (12 atoms): 9 s on 4 vCPUs (AMD EPYC).", "r²SCAN+rVV10 single point, 4 runs (12 atoms, 24 k-points, spin-polarised): from 90 s (light settings) to 8.4 min on 4 vCPUs (Intel Xeon), summing to 13 min.", "r²SCAN+rVV10 single point, 8 runs (24 atoms, spin-polarised): from 27 s (12 k-points, light settings) to 5.7 min (48 k-points) on 16 vCPUs (Intel Xeon), summing to 10 min.", "r²SCAN+rVV10 relaxation, 3 runs (spin-polarised): from 2.8 min (12 atoms, 96 k-points, 2 steps) to 5.0 min (24 atoms, 48 k-points, 2 steps) on 16 vCPUs (Intel Xeon), summing to 13 min.", "r²SCAN+rVV10 relaxation (24 atoms, 48 k-points, spin-polarised, 2 steps): 5.8 min on 32 vCPUs (Intel Xeon).", "r²SCAN+rVV10 single point with band energies, 3 runs (12 atoms, spin-polarised): from 64 s (16 k-points, bands at 17 k-points) to 2.1 min (96 k-points, bands at 65 k-points) on 16 vCPUs (Intel Xeon), summing to 5.0 min.", "r²SCAN+rVV10+SOC single point with band energies, 2 runs (12 atoms, 16 k-points): 13 min (bands at 17 k-points) and 16 min (with a search for the band edges over many further k-points) on 16 vCPUs (Intel Xeon).", "Together these used 19 vCPU-hours."]}}